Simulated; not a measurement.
{"formula": "LiCo5S8", "space_group": "F-43m", "property": "band gap", "method": {"name": "HSE06, without phonons or spin–orbit coupling", "program": "dft", "known_error": "In our tests HSE06 and r²SCAN disagreed on which magnets are half-metals, as on Co₂MnSi and Co₂FeSi, and we have no test of one spin's gap against measurement."}, "notes": ["HSE06 exaggerates a metal's splitting of the spins, and can make a half-metal of one that really has no such gap, or no moments.", "The calculation keeps the crystal's symmetry, so it could miss a gap that needs orbitals or charges to order, or atoms to pair.", "The remaining notes are on the crystal's structure and ground state.", "Without a U, r²SCAN can turn an insulating sulfide or selenide with moments into a metal, as r²SCAN did GaV₄S₈ in our tests, though most such metals had no gap in HSE06 either.", "r²SCAN can give a metal moments that are too large, or that the real one lacks, and can choose the wrong order."], "caution": "The crystal's structure or ground state is in some doubt; see the notes after the results.", "structure": {"cell": {"a": 9.505}, "sites": [["Li", "4a", 0, 0, 0], ["Co", "4c", 0.25, 0.25, 0.25], ["Co", "16e", 0.627, 0.627, 0.627], ["S", "16e", 0.3861, 0.3861, 0.3861], ["S", "16e", 0.8597, 0.8597, 0.8597]], "relaxed_in": "r²SCAN", "starting_structure": "a calculated one from the Alexandria database"}, "values": {"band_gap_eV": 0.0, "gap_of_one_spin_eV": 1.99}, "ground_state": {"method": "r²SCAN", "program": "dft", "energy_above_hull_meV_per_atom": 25, "band_gap_eV": 0.0, "magnetic_order": "ferromagnetic"}, "notes_on_the_results": {"notes": ["It is a half-metal in HSE06: the minority spin has a gap of 1.99 eV, with the Fermi level about 0.2 eV above the gap's lower edge.", "In r²SCAN it is a half-metal too.", "The remaining notes are on the crystal's structure and ground state.", "The Co ions lie on a symmetry axis and, by a rough count from the net moment, may have their d level partly filled. Uniform strains that split it led to no clearly lower state, but no run started from a Jahn–Teller distortion that alternates from ion to ion. So r²SCAN could have missed a gap that needs such a distortion, or an order of the orbitals or charges.", "The ground state's Fermi level lies about 0.3 eV below a gap of about 0.4 eV, with 1 hole between them for every 14 atoms."]}, "run_times": {"this_property": ["HSE06 single point with band energies, 2 runs (14 atoms, 4×4×4 k-mesh, bands at 2 k-points, spin-polarised): 56 s to 2.4 min each on 16 vCPUs.", "PBEsol+U single point, 2 runs (14 atoms, 16 k-points, spin-polarised): 7 to 11 s each on 4 vCPUs (Intel Xeon).", "PBEsol+U search for the lowest filling of the orbitals (14 atoms, 16 k-points, spin-polarised, light settings): 8 s on 4 vCPUs (AMD EPYC).", "Together these used 56 vCPU-minutes."]}}